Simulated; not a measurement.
{"formula": "Ba2PtAs2", "space_group": "C2/m", "property": "band gap", "method": {"name": "HSE06, without phonons or spin–orbit coupling, but for the values that name the coupling", "program": "dft", "known_error": "In our tests HSE06 closed several narrow gaps, of up to 0.3 eV, and an optical one of 0.75 eV. A zero can also be false where the real crystal has a lower symmetry."}, "structure": {"cell": {"a": 12.084, "b": 4.284, "c": 11.629, "beta": 108.63}, "sites": [["Ba", "4i", 0.0825, 0, 0.399], ["Ba", "4i", 0.3049, 0, 0.8619], ["Pt", "4i", 0.4285, 0, 0.183], ["As", "4i", 0.0444, 0, 0.9126], ["As", "4i", 0.3454, 0, 0.3521]], "relaxed_in": "r²SCAN+rVV10", "starting_structure": "a calculated one from the Alexandria database"}, "values": {"band_gap_eV": 0.0, "band_gap_with_spin_orbit_eV": 0.0}, "ground_state": {"method": "r²SCAN+rVV10", "program": "dft", "energy_above_hull_meV_per_atom": 39, "band_gap_eV": 0.0, "band_gap_with_spin_orbit_eV": 0.0, "magnetic_order": "none"}, "notes_on_the_results": {"notes": ["When HSE06 is made self-consistent with spin–orbit coupling, there is still no gap."]}, "run_times": {"this_property": ["HSE06 single point with band energies (10 atoms, 54 k-points, bands at 10 k-points): 4.3 min on 16 vCPUs (AMD EPYC).", "r²SCAN+SOC single point with band energies (10 atoms, 120 k-points, with a search for the band edges over many further k-points): 40 s on 16 vCPUs (AMD EPYC).", "HSE06+SOC single point with band energies (10 atoms, 54 k-points, bands at 5 k-points): 23 min on 32 vCPUs (AMD EPYC).", "r²SCAN single point (10 atoms, 36 k-points): 12 s on 4 vCPUs (AMD EPYC).", "r²SCAN single point (10 atoms, 384 k-points): 16 s on 16 vCPUs (AMD EPYC).", "r²SCAN single point with band energies (10 atoms, 180 k-points, bands at 236 k-points): 20 s on 16 vCPUs (AMD EPYC).", "Together these used 14 vCPU-hours."]}}